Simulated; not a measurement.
{"formula": "Hg2ZnS3", "space_group": "Cmc2_1", "property": "point defect", "of": {"defect": "S vacancy", "site": ["S", "8b", 0.1558, 0.1774, 0.3876]}, "method": {"name": "HSE06 supercell at one k-point, with the atoms held where r²SCAN left them after a search in PBEsol, and corrected for its size", "program": "VASP 6.6.1, with our DFT code for the band gap and the permittivities, and pydefect 0.10.1 for the correction", "known_error": "Seven anion vacancies' levels were 0.5 eV from measured ones on average."}, "caution": "The crystal's structure or ground state is in some doubt; see the notes after the results.", "values": {"host_band_gap_eV": 1.26, "stable_charges": [2, 0], "transition_levels": [{"charges": "+2/0", "above_valence_band_eV": 0.98, "below_conduction_band_eV": 0.28}]}, "structure": {"cell": {"a": 12.163, "b": 7.035, "c": 6.626}, "sites": [["Hg", "8b", 0.1621, 0.1712, 0], ["Zn", "4a", 0, 0.3397, 0.4985], ["S", "4a", 0, 0.3579, 0.8524], ["S", "8b", 0.1558, 0.1774, 0.3876]], "relaxed_in": "r²SCAN", "starting_structure": "a calculated one from the Alexandria database"}, "ground_state": {"method": "r²SCAN", "program": "our DFT code", "energy_above_hull_meV_per_atom": 27, "magnetic_order": "none"}, "notes_on_the_results": {"notes": ["Charges from +2 to −2 were calculated, in a supercell of 48 atoms whose images lie 9.7 Å apart. There, at one mean-value k-point, away from Γ, VASP relaxed 15 defect structures with PBEsol, and then, with r²SCAN, the best at each charge that the defect held. A relaxation stops, often at its first step in the second functional, once it is predicted to gain under 4 meV more in the first or 8 meV in the second, and that gain is counted. One that runs out of steps may have up to 50 meV left. The size correction (after Kumagai and Oba) uses a static permittivity of 15.1 to 16.4 by axis. Of two sites it is on the one that is lowest at a charge of +2, by 0.27 eV in PBEsol. Its other charges were started only there, and on another site its levels may differ.", "VASP then ran HSE06 on two of the defect's structures and on the perfect cell, with the atoms held. Those are the states that were stable in r²SCAN or might become so, and the hybrid hasn't tested any other charge. The valence-band top is the perfect cell's highest level, moved by r²SCAN's step from its k-point to the true top, and the gap of 1.3 eV is HSE06's by our DFT code. These values leave out spin–orbit coupling, which narrows the ground state's gap by 0.02 eV.", "As the Fermi level rises through the gap, the defect's charge goes from +2 to 0. (+2/0) lies 0.98 eV above the valence-band top and 0.28 eV below the conduction-band bottom. It takes more than one electron at once (negative U), and there the charge +1 lies 0.26 eV higher by a hydrogen-like estimate. No negative state was found to be stable in the gap.", "Counting from the valence-band top, the study from r²SCAN's energies, in the same gap, has (+2/0) at 0.78 eV.", "At a charge of +2, its nearest Zn (at first 2.33 Å away) moves about 0.6 Å outwards, and its 3 nearest Hg (at first 2.57 Å away) move about 0.6 Å outwards. At a charge of 0, its nearest Zn (at first 2.33 Å away) moves about 0.6 Å outwards, and its 3 nearest Hg (at first 2.57 Å away) move about 0.6 Å inwards.", "The remaining notes are on the crystal's structure and ground state.", "Without spin–orbit coupling, a narrow gap in r²SCAN of a compound of Sb, Te, Hg or Tl can be too wide as well as too narrow."]}, "run_times": {"this_property": ["Our DFT code, r²SCAN single point (12 atoms, 36 k-points): 11 s on 4 vCPUs (AMD EPYC).", "Our DFT code, HSE06 single point (12 atoms, 64 k-points): 1.7 min on 16 vCPUs (AMD EPYC).", "Our DFT code, r²SCAN single point with band energies (12 atoms, 64 k-points, bands at 4 k-points): 15 s on 4 vCPUs (AMD EPYC).", "Our DFT code, r²SCAN DFPT Γ-point phonons, permittivity and Born charges with their ground state (12 atoms, 126 k-points, further k-points of its own for the field's response): 1.8 min on 16 vCPUs (AMD EPYC).", "pydefect, finite-size charge corrections, 16 runs: 2 to 6 s each on 4 vCPUs, summing to 52 s.", "Its runs, timed or not, include those on the perfect crystal, and the semilocal search for the defect's structures."]}}